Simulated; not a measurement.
{"formula": "K2Cu2MgCl6", "space_group": "C2/m", "property": "relaxed structure and formation energy", "method": {"name": "r²SCAN+rVV10", "program": "dft"}, "notes": ["A learned potential took the relaxation's first steps, and DFT finished it. No distortion of lower symmetry was looked for, except any that an order of spins or orbitals brings, so the crystal may be unstable against one.", "The hull is built from a list of measured and predicted phases of these elements, in the same method. Most of those were relaxed by a learned potential and then loosely by DFT, which in a few left the potential's cell as it was.", "In our tests the cohesive energies of 22 transition metals missed by 0.4 eV per atom on average, and a compound carries its elements' errors in proportion.", "A label such as Cl1 counts that element's sites, in the structure's order.", "The formation energy is relative to bcc K, fcc Cu, hcp Mg and Cl₂ molecules.", "Our list of phases has no other structure of this formula, so none was compared.", "r²SCAN binds monovalent Cu in halides too weakly against divalent Cu and the metal, by 0.3 to 0.5 eV for each Cu atom in our tests against measurement. So it makes the real CuCl, CuBr and CuI unstable, and halides with less Cu too stable.", "r²SCAN+rVV10 puts Cu's and Ag's filled d levels too high, so such a compound's gap is typically 1 to 2 eV too narrow, and can close."], "values": {"formation_energy_eV_per_atom": -1.638, "energy_above_hull_meV_per_atom": 54, "cohesive_energy_eV_per_atom": 3.44, "band_gap_eV": 2.39, "gap_is_direct": true, "least_direct_gap_eV": 2.39, "density_g_per_cm3": 2.8, "volume_Å3_per_atom": 23.87, "magnetic_order": "none", "dimensions_of_bonding": 3, "is_polar": false, "nearest_neighbours_Å": {"Cu–Cl": 2.21, "Mg–Cl": 2.49, "K–Cl": 3.1}, "neighbours": {"K": "10 Cl (5 at 3.10 to 3.22 and 5 at 3.65 to 4.00 Å) and 1 Cu at 3.53 Å [2 more Cl at 4.34 Å]", "Cu": "3 Cl (1 at 2.21 and 2 at 2.23 Å) and 1 Cu at 2.61 Å [CuCl₃, with angles of 110 and 122°]", "Mg": "6 Cl (4 at 2.49 and 2 at 2.51 Å) [MgCl₆ octahedron, angles 86 to 94°]", "Cl1": "1 Cu at 2.21 Å, 1 Mg at 2.51 Å and 3 K (1 at 3.10 and 2 at 3.65 Å)", "Cl2": "1 Cu at 2.23 Å, 1 Mg at 2.49 Å and 3 K (1 at 3.12, 1 at 3.22 and 1 at 3.89 Å)"}, "lowest_mixture_of_other_formulas": [{"formula": "KMgCl3", "space_group": "Pnma", "share_of_atoms": 0.455, "formation_energy_eV_per_atom": -2.292, "structure_is_from": "Alexandria"}, {"formula": "K2Cu2Cl5", "space_group": "Ima2", "share_of_atoms": 0.409, "formation_energy_eV_per_atom": -1.447, "structure_is_from": "Alexandria"}, {"formula": "Cu3Cl4", "space_group": "I-42m", "share_of_atoms": 0.08, "formation_energy_eV_per_atom": -0.725, "structure_is_from": "OQMD"}, {"formula": "Cu", "share_of_atoms": 0.057}], "energy_above_that_mixture_meV_per_atom": 54}, "structure": {"cell": {"a": 12.321, "b": 7.049, "c": 7.092, "beta": 121.5}, "sites": [["K", "4i", 0.2341, 0, 0.7044], ["Cu", "4i", 0.4428, 0, 0.2845], ["Mg", "2a", 0, 0, 0], ["Cl", "4i", 0.2343, 0, 0.1413], ["Cl", "8j", 0.0488, 0.2411, 0.2909]], "relaxed_in": "r²SCAN+rVV10", "before_relaxation": {"source": "a calculated one from the Alexandria database", "space_group": "C2/m", "cell": {"a": 12.424, "b": 7.16, "c": 7.345, "beta": 121.13}, "sites": [["K", "4i", 0.2286, 0, 0.6998], ["Cu", "4i", 0.4443, 0, 0.2808], ["Mg", "2a", 0, 0, 0], ["Cl", "4i", 0.2347, 0, 0.1343], ["Cl", "8j", 0.0481, 0.24, 0.2854]]}}, "notes_on_the_results": {"notes": ["Through its 3 Cl, Cu shares corners with 3 Mg. Through its 6 Cl, Mg shares corners with 6 Cu. That count leaves out K.", "No moments survive from a start with parallel spins.", "The band gap is direct, at Γ."], "on_the_method": {"known_error": "On compounds with a large volume per atom in our tests, it missed measured formation enthalpies by 0.06 eV per atom and volumes by 1.7% on average. Its competing phases and elements may have used any of our builds. Put on one zero, their energies agreed within 0.13 meV per atom in nine of ten, but about one magnetic run in fifty ended in another state."}}, "run_times": {"relaxation_and_ground_state": ["The learned potential PET-MAD, first guess at the structure, which DFT may not use (11 atoms): 9 s on 4 vCPUs (AMD EPYC).", "r²SCAN+rVV10 single point (11 atoms, 48 k-points, spin-polarised): 27 s on 4 vCPUs (Intel Xeon).", "r²SCAN+rVV10 single point (11 atoms, 144 k-points): 9 s on 16 vCPUs (Intel Xeon).", "r²SCAN+rVV10 relaxation (11 atoms, 48 k-points, 5 steps): 13 s on 16 vCPUs (Intel Xeon).", "r²SCAN+rVV10 single point with band energies (11 atoms, 48 k-points, bands at 88 k-points): 10 s on 16 vCPUs (Intel Xeon).", "r²SCAN+rVV10 single point with band energies (11 atoms, 48 k-points, bands at 15 k-points): 20 s on 4 vCPUs (Intel Xeon).", "Together these used 12 vCPU-minutes."]}}